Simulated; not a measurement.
{"material": "amorphous Nb₀.₈Si₀.₂O₁.₇₅N₀.₄₄ on 4H-SiC", "family": "amorphous insulators on GaN and silicon carbide", "design": {"channel": "4H-SiC", "host": "Nb", "guest": "Si", "share": 0.2, "nitrogen": 0.2}, "what": "one periodic stack of amorphous Nb₀.₈Si₀.₂O₁.₇₅N₀.₄₄ and 4H-SiC(0001), with two interfaces", "formula": "Nb24C120H24N16O60Si126", "method": "Quenched from the melt with the learned potential PET-MAD, and partly relaxed in r²SCAN with the channel's inner planes held. The barriers use this stack's line-up, HSE06 edges for the channel, and dielectric-dependent PBE0 edges for the vibrating glass. The channel is two mirrored halves, whose backs are capped with hydrogen and face each other across a gap.", "check_against_measurements": {"summary": "Barriers for holes were compared with 18 photoemission values from three groups, mostly of simple oxides on GaN. A change of insulator within one group's values was 0.63 eV off, against 1.03 eV for predicting no change, but among the metal oxides alone it was hardly better than predicting no change. Barriers for electrons failed the same check (1.6 eV off, no better than no change), and oxynitrides, the interface's own dipole and the other properties are unchecked.", "properties": {"barrier for holes": {"bar": "missed, with an error in a change of 0.63 eV, where 0.5 was allowed and predicting no change gives 1.03", "least_change_taken_as_resolved": "0.65 eV"}}, "failed": {"barrier for electrons": "an error in a change of 1.63 eV, against a bar of 0.50 and 1.60 for predicting no change"}}, "known_limit": "Against 12 measured cases on GaN and SiC, ten of this method's conduction edges were within about 0.8 eV, as often high as low. MgO's was about 3 eV too low, and that of an oxide of Al and Ti 1.5 eV too high. So a change in the barrier for electrons between insulators was no better than predicting none.", "caveats": ["By our own rule, a cell is partly crystallised if its cations' strongest Bragg peak is over half a perfect crystal's. Glassy ones have 0.15 to 0.4 of it, and some lie between.", "The hybrid's gaps of these glasses can miss those of real films by about 2 eV either way. Silica's is 9.9 eV against a measured 8.9 (Afanas'ev and Stesmans, 2000), and MgO's barriers on GaN are 2.3 eV for holes and 0.1 for electrons, against a measured 1.2 and 2.8 (Supardan and colleagues, 2019)."], "quench_ps": 13.8, "partly_crystallised": false, "strongest_bragg_peak_of_the_cations": 0.403, "barriers_ev": {"electrons": -0.23, "holes": 1.116}, "r2scan_gap_at_one_k_point_ev": 2.19, "largest_force_left_ev_angstrom": 0.187, "structure_from_learned_potential": {"lattice_angstrom": [[9.228, 5.328, 0.0], [-9.228, 5.328, 0.0], [0.0, 0.0, 48.032]], "sites_fractional": [["Si", 0.9991, 0.4967, 0.573], ["Si", 0.1651, 0.8335, 0.5719], ["Si", 0.0011, 0.002, 0.5704], ["Si", 0.1642, 0.3345, 0.5678], ["Si", 0.3335, 0.6688, 0.5701], ["Si", 0.329, 0.1702, 0.5712], ["Si", 0.4987, 0.5052, 0.5698], ["Si", 0.6644, 0.8346, 0.5702], ["Si", 0.4982, 0.0041, 0.5711], ["Si", 0.6619, 0.3358, 0.5699], ["Si", 0.8337, 0.671, 0.5701], ["Si", 0.8264, 0.1697, 0.5725], ["C", 0.1646, 0.6656, 0.5588], ["C", 0.3308, 0.0023, 0.5588], ["C", 0.1647, 0.1675, 0.5565], ["C", 0.3322, 0.5033, 0.5566], ["C", 0.4981, 0.8369, 0.5576], ["C", 0.4962, 0.3363, 0.5578], ["C", 0.6664, 0.6692, 0.5569], ["C", 0.832, 0.003, 0.5592], ["C", 0.6627, 0.1688, 0.5573], ["C", 0.8336, 0.501, 0.559], ["C", 0.0013, 0.8358, 0.5571], ["C", 0.995, 0.3327, 0.5577], ["Si", 0.1659, 0.666, 0.5186], ["Si", 0.3327, 0.0004, 0.5187], ["Si", 0.1663, 0.1662, 0.5177], ["Si", 0.3334, 0.5009, 0.5176], ["Si", 0.4996, 0.8341, 0.5181], ["Si", 0.4991, 0.3337, 0.5181], ["Si", 0.6668, 0.6672, 0.5179], ["Si", 0.8331, 0.0007, 0.5188], ["Si", 0.6661, 0.1669, 0.5182], ["Si", 0.8339, 0.5, 0.5187], ["Si", 0.0006, 0.8339, 0.5181], ["Si", 0.9983, 0.3332, 0.5183], ["C", 0.1667, 0.5, 0.5051], ["C", 0.3333, 0.8333, 0.5051], ["C", 0.1667, 1.0, 0.5051], ["C", 0.3333, 0.3333, 0.5051], ["C", 0.5, 0.6667, 0.5051], ["C", 0.5, 0.1667, 0.5051], ["C", 0.6667, 0.5, 0.5051], ["C", 0.8333, 0.8333, 0.5051], ["C", 0.6667, 1.0, 0.5051], ["C", 0.8333, 0.3333, 0.5051], ["C", 0.0, 0.6667, 0.5051], ["C", 0.0, 0.1667, 0.5051], ["Si", 0.1667, 0.5, 0.4657], ["Si", 0.3333, 0.8333, 0.4657], ["Si", 0.1667, 1.0, 0.4657], ["Si", 0.3333, 0.3333, 0.4657], ["Si", 0.5, 0.6667, 0.4657], ["Si", 0.5, 0.1667, 0.4657], ["Si", 0.6667, 0.5, 0.4657], ["Si", 0.8333, 0.8333, 0.4657], ["Si", 0.6667, 1.0, 0.4657], ["Si", 0.8333, 0.3333, 0.4657], ["Si", 0.0, 0.6667, 0.4657], ["Si", 0.0, 0.1667, 0.4657], ["C", 0.1667, 0.6667, 0.4526], ["C", 0.3333, 0.0, 0.4526], ["C", 0.1667, 0.1667, 0.4526], ["C", 0.3333, 0.5, 0.4526], ["C", 0.5, 0.8333, 0.4526], ["C", 0.5, 0.3333, 0.4526], ["C", 0.6667, 0.6667, 0.4526], ["C", 0.8333, 0.0, 0.4526], ["C", 0.6667, 0.1667, 0.4526], ["C", 0.8333, 0.5, 0.4526], ["C", 0.0, 0.8333, 0.4526], ["C", 0.0, 0.3333, 0.4526], ["Si", 0.1667, 0.6667, 0.4133], ["Si", 0.3333, 0.0, 0.4133], ["Si", 0.1667, 0.1667, 0.4133], ["Si", 0.3333, 0.5, 0.4133], ["Si", 0.5, 0.8333, 0.4133], ["Si", 0.5, 0.3333, 0.4133], ["Si", 0.6667, 0.6667, 0.4133], ["Si", 0.8333, 0.0, 0.4133], ["Si", 0.6667, 0.1667, 0.4133], ["Si", 0.8333, 0.5, 0.4133], ["Si", 0.0, 0.8333, 0.4133], ["Si", 0.0, 0.3333, 0.4133], ["C", 1.0, 0.5, 0.4003], ["C", 0.1667, 0.8333, 0.4003], ["C", 0.0, 0.0, 0.4003], ["C", 0.1667, 0.3333, 0.4003], ["C", 0.3333, 0.6667, 0.4003], ["C", 0.3333, 0.1667, 0.4003], ["C", 0.5, 0.5, 0.4003], ["C", 0.6667, 0.8333, 0.4003], ["C", 0.5, 1.0, 0.4003], ["C", 0.6667, 0.3333, 0.4003], ["C", 0.8333, 0.6667, 0.4003], ["C", 0.8333, 0.1667, 0.4003], ["Si", 1.0, 0.5, 0.3609], ["Si", 0.1667, 0.8333, 0.3609], ["Si", 0.0, 0.0, 0.3609], ["Si", 0.1667, 0.3333, 0.3609], ["Si", 0.3333, 0.6667, 0.3609], ["Si", 0.3333, 0.1667, 0.3609], ["Si", 0.5, 0.5, 0.3609], ["Si", 0.6667, 0.8333, 0.3609], ["Si", 0.5, 1.0, 0.3609], ["Si", 0.6667, 0.3333, 0.3609], ["Si", 0.8333, 0.6667, 0.3609], ["Si", 0.8333, 0.1667, 0.3609], ["C", 0.1667, 0.6667, 0.3477], ["C", 0.3333, 0.0, 0.3477], ["C", 0.1667, 0.1667, 0.3477], ["C", 0.3333, 0.5, 0.3477], ["C", 0.5, 0.8333, 0.3477], ["C", 0.5, 0.3333, 0.3477], ["C", 0.6667, 0.6667, 0.3477], ["C", 0.8333, 0.0, 0.3477], ["C", 0.6667, 0.1667, 0.3477], ["C", 0.8333, 0.5, 0.3477], ["C", 0.0, 0.8333, 0.3477], ["C", 0.0, 0.3333, 0.3477], ["H", 0.1667, 0.6667, 0.3254], ["H", 0.3333, 0.0, 0.3254], ["H", 0.1667, 0.1667, 0.3254], ["H", 0.3333, 0.5, 0.3254], ["H", 0.5, 0.8333, 0.3254], ["H", 0.5, 0.3333, 0.3254], ["H", 0.6667, 0.6667, 0.3254], ["H", 0.8333, 0.0, 0.3254], ["H", 0.6667, 0.1667, 0.3254], ["H", 0.8333, 0.5, 0.3254], ["H", 0.0, 0.8333, 0.3254], ["H", 0.0, 0.3333, 0.3254], ["Si", 0.0008, 0.4984, 0.0005], ["Si", 0.1677, 0.8343, 0.9982], ["Si", 0.0036, 0.0049, 0.9993], ["Si", 0.1634, 0.3302, 0.9988], ["Si", 0.3352, 0.667, 0.0004], ["Si", 0.3349, 0.1696, 0.0006], ["Si", 0.4986, 0.4992, 0.0017], ["Si", 0.6679, 0.8403, 0.9978], ["Si", 0.5012, 0.0058, 0.0012], ["Si", 0.6721, 0.3426, 0.9992], ["Si", 0.8347, 0.6689, 0.0012], ["Si", 0.8351, 0.1702, 0.0009], ["C", 0.1681, 0.6679, 0.0121], ["C", 0.3325, 0.0003, 0.0128], ["C", 0.1678, 0.169, 0.0137], ["C", 0.3305, 0.4982, 0.013], ["C", 0.5014, 0.8366, 0.0127], ["C", 0.5036, 0.3358, 0.0133], ["C", 0.6664, 0.6715, 0.0124], ["C", 0.8336, 0.0011, 0.0123], ["C", 0.6687, 0.1729, 0.0131], ["C", 0.8369, 0.5036, 0.0137], ["C", 0.0024, 0.8363, 0.0123], ["C", 0.0014, 0.3337, 0.0136], ["Si", 0.1669, 0.6671, 0.052], ["Si", 0.3325, 0.9996, 0.0522], ["Si", 0.1667, 0.1673, 0.0524], ["Si", 0.3321, 0.499, 0.0524], ["Si", 0.5007, 0.8338, 0.0522], ["Si", 0.5008, 0.3336, 0.0525], ["Si", 0.6667, 0.6683, 0.0522], ["Si", 0.8331, 0.9997, 0.052], ["Si", 0.6671, 0.1683, 0.0524], ["Si", 0.8338, 0.5002, 0.0526], ["Si", 0.001, 0.8343, 0.052], ["Si", 0.0005, 0.3332, 0.0526], ["C", 0.1667, 0.5, 0.0654], ["C", 0.3333, 0.8333, 0.0654], ["C", 0.1667, 1.0, 0.0654], ["C", 0.3333, 0.3333, 0.0654], ["C", 0.5, 0.6667, 0.0654], ["C", 0.5, 0.1667, 0.0654], ["C", 0.6667, 0.5, 0.0654], ["C", 0.8333, 0.8333, 0.0654], ["C", 0.6667, 1.0, 0.0654], ["C", 0.8333, 0.3333, 0.0654], ["C", 0.0, 0.6667, 0.0654], ["C", 0.0, 0.1667, 0.0654], ["Si", 0.1667, 0.5, 0.1048], ["Si", 0.3333, 0.8333, 0.1048], ["Si", 0.1667, 1.0, 0.1048], ["Si", 0.3333, 0.3333, 0.1048], ["Si", 0.5, 0.6667, 0.1048], ["Si", 0.5, 0.1667, 0.1048], ["Si", 0.6667, 0.5, 0.1048], ["Si", 0.8333, 0.8333, 0.1048], ["Si", 0.6667, 1.0, 0.1048], ["Si", 0.8333, 0.3333, 0.1048], ["Si", 0.0, 0.6667, 0.1048], ["Si", 0.0, 0.1667, 0.1048], ["C", 0.1667, 0.6667, 0.118], ["C", 0.3333, 0.0, 0.118], ["C", 0.1667, 0.1667, 0.118], ["C", 0.3333, 0.5, 0.118], ["C", 0.5, 0.8333, 0.118], ["C", 0.5, 0.3333, 0.118], ["C", 0.6667, 0.6667, 0.118], ["C", 0.8333, 0.0, 0.118], ["C", 0.6667, 0.1667, 0.118], ["C", 0.8333, 0.5, 0.118], ["C", 0.0, 0.8333, 0.118], ["C", 0.0, 0.3333, 0.118], ["Si", 0.1667, 0.6667, 0.1573], ["Si", 0.3333, 0.0, 0.1573], ["Si", 0.1667, 0.1667, 0.1573], ["Si", 0.3333, 0.5, 0.1573], ["Si", 0.5, 0.8333, 0.1573], ["Si", 0.5, 0.3333, 0.1573], ["Si", 0.6667, 0.6667, 0.1573], ["Si", 0.8333, 0.0, 0.1573], ["Si", 0.6667, 0.1667, 0.1573], ["Si", 0.8333, 0.5, 0.1573], ["Si", 0.0, 0.8333, 0.1573], ["Si", 0.0, 0.3333, 0.1573], ["C", 1.0, 0.5, 0.1703], ["C", 0.1667, 0.8333, 0.1703], ["C", 0.0, 0.0, 0.1703], ["C", 0.1667, 0.3333, 0.1703], ["C", 0.3333, 0.6667, 0.1703], ["C", 0.3333, 0.1667, 0.1703], ["C", 0.5, 0.5, 0.1703], ["C", 0.6667, 0.8333, 0.1703], ["C", 0.5, 1.0, 0.1703], ["C", 0.6667, 0.3333, 0.1703], ["C", 0.8333, 0.6667, 0.1703], ["C", 0.8333, 0.1667, 0.1703], ["Si", 1.0, 0.5, 0.2097], ["Si", 0.1667, 0.8333, 0.2097], ["Si", 0.0, 0.0, 0.2097], ["Si", 0.1667, 0.3333, 0.2097], ["Si", 0.3333, 0.6667, 0.2097], ["Si", 0.3333, 0.1667, 0.2097], ["Si", 0.5, 0.5, 0.2097], ["Si", 0.6667, 0.8333, 0.2097], ["Si", 0.5, 1.0, 0.2097], ["Si", 0.6667, 0.3333, 0.2097], ["Si", 0.8333, 0.6667, 0.2097], ["Si", 0.8333, 0.1667, 0.2097], ["C", 0.1667, 0.6667, 0.2228], ["C", 0.3333, 0.0, 0.2228], ["C", 0.1667, 0.1667, 0.2228], ["C", 0.3333, 0.5, 0.2228], ["C", 0.5, 0.8333, 0.2228], ["C", 0.5, 0.3333, 0.2228], ["C", 0.6667, 0.6667, 0.2228], ["C", 0.8333, 0.0, 0.2228], ["C", 0.6667, 0.1667, 0.2228], ["C", 0.8333, 0.5, 0.2228], ["C", 0.0, 0.8333, 0.2228], ["C", 0.0, 0.3333, 0.2228], ["H", 0.1667, 0.6667, 0.2451], ["H", 0.3333, 0.0, 0.2451], ["H", 0.1667, 0.1667, 0.2451], ["H", 0.3333, 0.5, 0.2451], ["H", 0.5, 0.8333, 0.2451], ["H", 0.5, 0.3333, 0.2451], ["H", 0.6667, 0.6667, 0.2451], ["H", 0.8333, 0.0, 0.2451], ["H", 0.6667, 0.1667, 0.2451], ["H", 0.8333, 0.5, 0.2451], ["H", 0.0, 0.8333, 0.2451], ["H", 0.0, 0.3333, 0.2451], ["O", 0.0199, 0.0053, 0.6047], ["O", 0.997, 0.4808, 0.9666], ["N", 0.0871, 0.3181, 0.7686], ["Si", 0.5008, 0.6722, 0.6176], ["O", 0.3171, 0.373, 0.6525], ["O", 0.4761, 0.4529, 0.8635], ["Nb", 0.2683, 0.4802, 0.6854], ["O", 0.6136, 0.3495, 0.9106], ["O", 0.7253, 0.2071, 0.71], ["Nb", 0.6649, 0.0369, 0.9439], ["O", 0.8858, 0.4579, 0.919], ["Si", 0.7177, 0.0498, 0.7078], ["O", 0.276, 0.5491, 0.8048], ["O", 0.1482, 0.9968, 0.9216], ["Nb", 0.0157, 0.1292, 0.7854], ["O", 0.9968, 0.0121, 0.7035], ["O", 0.8279, 0.0764, 0.6815], ["O", 0.1666, 0.3346, 0.6015], ["O", 0.4094, 0.4959, 0.7559], ["Nb", 0.6666, 0.3231, 0.6886], ["O", 0.2933, 0.9943, 0.778], ["O", 0.6389, 0.8155, 0.6041], ["O", 0.2017, 0.6713, 0.9173], ["O", 0.5986, 0.1848, 0.869], ["N", 0.4047, 0.5853, 0.911], ["O", 0.0149, 0.0214, 0.9659], ["Nb", 0.4217, 0.9914, 0.8702], ["O", 0.9448, 0.7078, 0.9191], ["Nb", 0.376, 0.8028, 0.7267], ["O", 0.4931, 0.8534, 0.7594], ["N", 0.7763, 0.1907, 0.9147], ["N", 0.0224, 0.0049, 0.7606], ["O", 0.3472, 0.0526, 0.8406], ["O", 0.4954, 0.5289, 0.6037], ["O", 0.0271, 0.2637, 0.6468], ["N", 0.599, 0.3901, 0.7212], ["Nb", 0.1395, 0.6596, 0.6315], ["O", 0.147, 0.3149, 0.9643], ["Nb", 0.6271, 0.189, 0.6285], ["Nb", 0.5687, 0.5401, 0.7307], ["N", 0.8284, 0.1713, 0.9649], ["N", 0.8077, 0.1848, 0.6078], ["N", 0.0118, 0.4839, 0.6103], ["O", 0.3556, 0.6611, 0.9664], ["O", 0.6457, 0.5949, 0.9219], ["N", 0.5349, 0.1907, 0.6632], ["O", 0.2221, 0.5868, 0.6593], ["O", 0.5202, 0.6764, 0.6506], ["O", 0.506, 0.0217, 0.6057], ["O", 0.4599, 0.5096, 0.6961], ["Nb", 0.9522, 0.3441, 0.9358], ["O", 0.0886, 0.0798, 0.6568], ["O", 0.1081, 0.3985, 0.9104], ["O", 0.7004, 0.7378, 0.7628], ["Nb", 0.5042, 0.6539, 0.9456], ["O", 0.3506, 0.6717, 0.6056], ["Nb", 0.1999, 0.2294, 0.6298], ["Si", 0.9293, 0.3153, 0.6293], ["O", 0.507, 0.0473, 0.9129], ["O", 0.169, 0.8269, 0.9641], ["O", 0.4787, 0.8628, 0.8594], ["O", 0.2477, 0.5837, 0.8665], ["N", 0.8474, 0.6949, 0.6054], ["O", 0.1163, 0.292, 0.6956], ["O", 0.2446, 0.8839, 0.8876], ["Nb", 0.3465, 0.6953, 0.8337], ["O", 0.8091, 0.0308, 0.7942], ["O", 0.6893, 0.3726, 0.9652], ["N", 0.1851, 0.6667, 0.7601], ["N", 0.7132, 0.7163, 0.7091], ["O", 0.8113, 0.3194, 0.6515], ["Nb", 0.1281, 0.8039, 0.7585], ["O", 0.0273, 0.7033, 0.6534], ["N", 0.655, 0.8512, 0.9594], ["O", 0.2578, 0.79, 0.8237], ["Nb", 0.1906, 0.1613, 0.9437], ["N", 0.1578, 0.8173, 0.6078], ["Si", 0.6356, 0.2104, 0.9017], ["Nb", 0.6723, 0.658, 0.6719], ["O", 0.7708, 0.9936, 0.7348], ["O", 0.1319, 0.1027, 0.8136], ["Nb", 0.4748, 0.4345, 0.8988], ["O", 0.5454, 0.9223, 0.7036], ["Nb", 0.9757, 0.8286, 0.6283], ["Si", 0.2384, 0.5625, 0.9005], ["O", 0.6412, 0.3321, 0.6044], ["O", 0.5141, 0.0191, 0.9671], ["Nb", 0.892, 0.8886, 0.7314], ["O", 0.0492, 0.8001, 0.7967], ["N", 0.2878, 0.5993, 0.7168], ["O", 0.5394, 0.7741, 0.8118], ["O", 0.8273, 0.6587, 0.9674], ["Nb", 0.7726, 0.5298, 0.9366], ["Nb", 0.2062, 0.9707, 0.8112], ["Nb", 0.2365, 0.5064, 0.7662], ["O", 0.9598, 0.7488, 0.7364], ["Nb", 0.1392, 0.8151, 0.9238], ["O", 0.2644, 0.8896, 0.725], ["Nb", 0.6463, 0.8586, 0.7803], ["Si", 0.0041, 0.1345, 0.6794], ["N", 0.3333, 0.1768, 0.9654], ["O", 0.298, 0.284, 0.911], ["O", 0.3181, 0.1834, 0.6054], ["O", 0.4942, 0.5015, 0.9673], ["O", 0.7097, 0.5064, 0.6686], ["O", 0.8337, 0.8131, 0.656]]}, "structure_after_r2scan": {"lattice_angstrom": [[9.228, 5.328, 0.0], [-9.228, 5.328, 0.0], [0.0, 0.0, 48.032]], "sites_fractional": [["Si", 0.999, 0.4939, 0.5727], ["Si", 0.1652, 0.8307, 0.5718], ["Si", 0.001, 0.9986, 0.5703], ["Si", 0.1649, 0.3318, 0.5675], ["Si", 0.3337, 0.6662, 0.5699], ["Si", 0.3292, 0.1665, 0.5704], ["Si", 0.4982, 0.5019, 0.5694], ["Si", 0.6632, 0.8307, 0.5706], ["Si", 0.4991, 0.0014, 0.5709], ["Si", 0.6618, 0.3329, 0.5702], ["Si", 0.8328, 0.6681, 0.5702], ["Si", 0.8276, 0.1668, 0.5721], ["C", 0.1649, 0.6632, 0.5587], ["C", 0.3314, 0.9994, 0.5585], ["C", 0.1645, 0.1646, 0.5562], ["C", 0.3322, 0.5008, 0.5563], ["C", 0.4986, 0.8345, 0.5575], ["C", 0.4968, 0.3339, 0.5577], ["C", 0.666, 0.6666, 0.5568], ["C", 0.8313, 0.9994, 0.5593], ["C", 0.6636, 0.1669, 0.5572], ["C", 0.8331, 0.4986, 0.559], ["C", 0.0009, 0.833, 0.557], ["C", 0.9959, 0.3303, 0.5574], ["Si", 0.166, 0.6655, 0.5186], ["Si", 0.3327, 0.9997, 0.5186], ["Si", 0.1662, 0.1656, 0.5176], ["Si", 0.3333, 0.5005, 0.5175], ["Si", 0.4997, 0.8338, 0.5182], ["Si", 0.4993, 0.3334, 0.5181], ["Si", 0.6668, 0.6668, 0.5179], ["Si", 0.8329, 0.9999, 0.5188], ["Si", 0.6662, 0.1666, 0.5182], ["Si", 0.8337, 0.4996, 0.5187], ["Si", 0.0006, 0.8335, 0.5181], ["Si", 0.9984, 0.3328, 0.5182], ["C", 0.1667, 0.5, 0.5051], ["C", 0.3333, 0.8333, 0.5051], ["C", 0.1667, 1.0, 0.5051], ["C", 0.3333, 0.3333, 0.5051], ["C", 0.5, 0.6667, 0.5051], ["C", 0.5, 0.1667, 0.5051], ["C", 0.6667, 0.5, 0.5051], ["C", 0.8333, 0.8333, 0.5051], ["C", 0.6667, 1.0, 0.5051], ["C", 0.8333, 0.3333, 0.5051], ["C", 0.0, 0.6667, 0.5051], ["C", 0.0, 0.1667, 0.5051], ["Si", 0.1667, 0.5, 0.4657], ["Si", 0.3333, 0.8333, 0.4657], ["Si", 0.1667, 1.0, 0.4657], ["Si", 0.3333, 0.3333, 0.4657], ["Si", 0.5, 0.6667, 0.4657], ["Si", 0.5, 0.1667, 0.4657], ["Si", 0.6667, 0.5, 0.4657], ["Si", 0.8333, 0.8333, 0.4657], ["Si", 0.6667, 1.0, 0.4657], ["Si", 0.8333, 0.3333, 0.4657], ["Si", 0.0, 0.6667, 0.4657], ["Si", 0.0, 0.1667, 0.4657], ["C", 0.1667, 0.6667, 0.4526], ["C", 0.3333, 0.0, 0.4526], ["C", 0.1667, 0.1667, 0.4526], ["C", 0.3333, 0.5, 0.4526], ["C", 0.5, 0.8333, 0.4526], ["C", 0.5, 0.3333, 0.4526], ["C", 0.6667, 0.6667, 0.4526], ["C", 0.8333, 0.0, 0.4526], ["C", 0.6667, 0.1667, 0.4526], ["C", 0.8333, 0.5, 0.4526], ["C", 0.0, 0.8333, 0.4526], ["C", 0.0, 0.3333, 0.4526], ["Si", 0.1667, 0.6667, 0.4133], ["Si", 0.3333, 0.0, 0.4133], ["Si", 0.1667, 0.1667, 0.4133], ["Si", 0.3333, 0.5, 0.4133], ["Si", 0.5, 0.8333, 0.4133], ["Si", 0.5, 0.3333, 0.4133], ["Si", 0.6667, 0.6667, 0.4133], ["Si", 0.8333, 0.0, 0.4133], ["Si", 0.6667, 0.1667, 0.4133], ["Si", 0.8333, 0.5, 0.4133], ["Si", 0.0, 0.8333, 0.4133], ["Si", 0.0, 0.3333, 0.4133], ["C", 1.0, 0.5, 0.4003], ["C", 0.1667, 0.8333, 0.4003], ["C", 0.0, 0.0, 0.4003], ["C", 0.1667, 0.3333, 0.4003], ["C", 0.3333, 0.6667, 0.4003], ["C", 0.3333, 0.1667, 0.4003], ["C", 0.5, 0.5, 0.4003], ["C", 0.6667, 0.8333, 0.4003], ["C", 0.5, 1.0, 0.4003], ["C", 0.6667, 0.3333, 0.4003], ["C", 0.8333, 0.6667, 0.4003], ["C", 0.8333, 0.1667, 0.4003], ["Si", 1.0, 0.5, 0.3609], ["Si", 0.1667, 0.8333, 0.3609], ["Si", 0.0, 0.0, 0.3609], ["Si", 0.1667, 0.3333, 0.3609], ["Si", 0.3333, 0.6667, 0.3609], ["Si", 0.3333, 0.1667, 0.3609], ["Si", 0.5, 0.5, 0.3609], ["Si", 0.6667, 0.8333, 0.3609], ["Si", 0.5, 1.0, 0.3609], ["Si", 0.6667, 0.3333, 0.3609], ["Si", 0.8333, 0.6667, 0.3609], ["Si", 0.8333, 0.1667, 0.3609], ["C", 0.1667, 0.6667, 0.3477], ["C", 0.3333, 0.0, 0.3477], ["C", 0.1667, 0.1667, 0.3477], ["C", 0.3333, 0.5, 0.3477], ["C", 0.5, 0.8333, 0.3477], ["C", 0.5, 0.3333, 0.3477], ["C", 0.6667, 0.6667, 0.3477], ["C", 0.8333, 0.0, 0.3477], ["C", 0.6667, 0.1667, 0.3477], ["C", 0.8333, 0.5, 0.3477], ["C", 0.0, 0.8333, 0.3477], ["C", 0.0, 0.3333, 0.3477], ["H", 0.1667, 0.6667, 0.3254], ["H", 0.3333, 0.0, 0.3254], ["H", 0.1667, 0.1667, 0.3254], ["H", 0.3333, 0.5, 0.3254], ["H", 0.5, 0.8333, 0.3254], ["H", 0.5, 0.3333, 0.3254], ["H", 0.6667, 0.6667, 0.3254], ["H", 0.8333, 0.0, 0.3254], ["H", 0.6667, 0.1667, 0.3254], ["H", 0.8333, 0.5, 0.3254], ["H", 0.0, 0.8333, 0.3254], ["H", 0.0, 0.3333, 0.3254], ["Si", 0.0004, 0.4976, 0.0006], ["Si", 0.1683, 0.8326, 0.9983], ["Si", 0.0039, 0.0035, 0.9992], ["Si", 0.1629, 0.3293, 0.9989], ["Si", 0.3359, 0.6656, 0.0004], ["Si", 0.3345, 0.1685, 0.0005], ["Si", 0.4988, 0.4978, 0.0019], ["Si", 0.6682, 0.8387, 0.9981], ["Si", 0.5015, 0.0042, 0.0012], ["Si", 0.6715, 0.3408, 0.9995], ["Si", 0.8354, 0.6676, 0.001], ["Si", 0.8351, 0.1688, 0.0012], ["C", 0.1686, 0.6666, 0.012], ["C", 0.3328, 0.9995, 0.0126], ["C", 0.1677, 0.1679, 0.0137], ["C", 0.3308, 0.4971, 0.0131], ["C", 0.5014, 0.8355, 0.0128], ["C", 0.503, 0.3342, 0.0134], ["C", 0.6671, 0.6699, 0.0124], ["C", 0.8345, 0.0002, 0.0124], ["C", 0.6685, 0.1715, 0.0132], ["C", 0.8366, 0.5024, 0.0138], ["C", 0.0027, 0.8352, 0.0121], ["C", 0.0013, 0.3332, 0.0137], ["Si", 0.167, 0.6667, 0.052], ["Si", 0.3326, 0.9995, 0.0522], ["Si", 0.1666, 0.167, 0.0524], ["Si", 0.3319, 0.4986, 0.0524], ["Si", 0.5006, 0.8335, 0.0522], ["Si", 0.5006, 0.3332, 0.0525], ["Si", 0.6669, 0.6681, 0.0522], ["Si", 0.8332, 0.9994, 0.0521], ["Si", 0.6671, 0.1681, 0.0524], ["Si", 0.8337, 0.5, 0.0526], ["Si", 0.0011, 0.834, 0.0519], ["Si", 0.0004, 0.333, 0.0526], ["C", 0.1667, 0.5, 0.0654], ["C", 0.3333, 0.8333, 0.0654], ["C", 0.1667, 1.0, 0.0654], ["C", 0.3333, 0.3333, 0.0654], ["C", 0.5, 0.6667, 0.0654], ["C", 0.5, 0.1667, 0.0654], ["C", 0.6667, 0.5, 0.0654], ["C", 0.8333, 0.8333, 0.0654], ["C", 0.6667, 1.0, 0.0654], ["C", 0.8333, 0.3333, 0.0654], ["C", 0.0, 0.6667, 0.0654], ["C", 0.0, 0.1667, 0.0654], ["Si", 0.1667, 0.5, 0.1048], ["Si", 0.3333, 0.8333, 0.1048], ["Si", 0.1667, 1.0, 0.1048], ["Si", 0.3333, 0.3333, 0.1048], ["Si", 0.5, 0.6667, 0.1048], ["Si", 0.5, 0.1667, 0.1048], ["Si", 0.6667, 0.5, 0.1048], ["Si", 0.8333, 0.8333, 0.1048], ["Si", 0.6667, 1.0, 0.1048], ["Si", 0.8333, 0.3333, 0.1048], ["Si", 0.0, 0.6667, 0.1048], ["Si", 0.0, 0.1667, 0.1048], ["C", 0.1667, 0.6667, 0.118], ["C", 0.3333, 0.0, 0.118], ["C", 0.1667, 0.1667, 0.118], ["C", 0.3333, 0.5, 0.118], ["C", 0.5, 0.8333, 0.118], ["C", 0.5, 0.3333, 0.118], ["C", 0.6667, 0.6667, 0.118], ["C", 0.8333, 0.0, 0.118], ["C", 0.6667, 0.1667, 0.118], ["C", 0.8333, 0.5, 0.118], ["C", 0.0, 0.8333, 0.118], ["C", 0.0, 0.3333, 0.118], ["Si", 0.1667, 0.6667, 0.1573], ["Si", 0.3333, 0.0, 0.1573], ["Si", 0.1667, 0.1667, 0.1573], ["Si", 0.3333, 0.5, 0.1573], ["Si", 0.5, 0.8333, 0.1573], ["Si", 0.5, 0.3333, 0.1573], ["Si", 0.6667, 0.6667, 0.1573], ["Si", 0.8333, 0.0, 0.1573], ["Si", 0.6667, 0.1667, 0.1573], ["Si", 0.8333, 0.5, 0.1573], ["Si", 0.0, 0.8333, 0.1573], ["Si", 0.0, 0.3333, 0.1573], ["C", 1.0, 0.5, 0.1703], ["C", 0.1667, 0.8333, 0.1703], ["C", 0.0, 0.0, 0.1703], ["C", 0.1667, 0.3333, 0.1703], ["C", 0.3333, 0.6667, 0.1703], ["C", 0.3333, 0.1667, 0.1703], ["C", 0.5, 0.5, 0.1703], ["C", 0.6667, 0.8333, 0.1703], ["C", 0.5, 1.0, 0.1703], ["C", 0.6667, 0.3333, 0.1703], ["C", 0.8333, 0.6667, 0.1703], ["C", 0.8333, 0.1667, 0.1703], ["Si", 1.0, 0.5, 0.2097], ["Si", 0.1667, 0.8333, 0.2097], ["Si", 0.0, 0.0, 0.2097], ["Si", 0.1667, 0.3333, 0.2097], ["Si", 0.3333, 0.6667, 0.2097], ["Si", 0.3333, 0.1667, 0.2097], ["Si", 0.5, 0.5, 0.2097], ["Si", 0.6667, 0.8333, 0.2097], ["Si", 0.5, 1.0, 0.2097], ["Si", 0.6667, 0.3333, 0.2097], ["Si", 0.8333, 0.6667, 0.2097], ["Si", 0.8333, 0.1667, 0.2097], ["C", 0.1667, 0.6667, 0.2228], ["C", 0.3333, 0.0, 0.2228], ["C", 0.1667, 0.1667, 0.2228], ["C", 0.3333, 0.5, 0.2228], ["C", 0.5, 0.8333, 0.2228], ["C", 0.5, 0.3333, 0.2228], ["C", 0.6667, 0.6667, 0.2228], ["C", 0.8333, 0.0, 0.2228], ["C", 0.6667, 0.1667, 0.2228], ["C", 0.8333, 0.5, 0.2228], ["C", 0.0, 0.8333, 0.2228], ["C", 0.0, 0.3333, 0.2228], ["H", 0.1667, 0.6667, 0.2451], ["H", 0.3333, 0.0, 0.2451], ["H", 0.1667, 0.1667, 0.2451], ["H", 0.3333, 0.5, 0.2451], ["H", 0.5, 0.8333, 0.2451], ["H", 0.5, 0.3333, 0.2451], ["H", 0.6667, 0.6667, 0.2451], ["H", 0.8333, 0.0, 0.2451], ["H", 0.6667, 0.1667, 0.2451], ["H", 0.8333, 0.5, 0.2451], ["H", 0.0, 0.8333, 0.2451], ["H", 0.0, 0.3333, 0.2451], ["O", 0.0195, 0.0, 0.6046], ["O", 0.994, 0.4804, 0.9667], ["N", 0.0872, 0.2741, 0.7723], ["Si", 0.4977, 0.664, 0.6177], ["O", 0.3259, 0.3545, 0.6503], ["O", 0.4809, 0.4533, 0.8636], ["Nb", 0.2784, 0.4663, 0.681], ["O", 0.6162, 0.3398, 0.9094], ["O", 0.7372, 0.1914, 0.7104], ["Nb", 0.6664, 0.0332, 0.944], ["O", 0.8885, 0.4529, 0.9191], ["Si", 0.7319, 0.0356, 0.7077], ["O", 0.2729, 0.509, 0.8082], ["O", 0.1562, 0.9936, 0.9214], ["Nb", 0.0092, 0.0812, 0.7873], ["O", 0.0135, 0.9957, 0.7038], ["O", 0.8435, 0.0649, 0.6817], ["O", 0.1681, 0.3294, 0.601], ["O", 0.3973, 0.4679, 0.7541], ["Nb", 0.6807, 0.3085, 0.6884], ["O", 0.2897, 0.9482, 0.7764], ["O", 0.6362, 0.8084, 0.6045], ["O", 0.2047, 0.6641, 0.9174], ["O", 0.6042, 0.1706, 0.8682], ["N", 0.4084, 0.5791, 0.9115], ["O", 0.0158, 0.0196, 0.9656], ["Nb", 0.4299, 0.9761, 0.8693], ["O", 0.952, 0.7047, 0.9193], ["Nb", 0.3939, 0.788, 0.724], ["O", 0.4964, 0.816, 0.7587], ["N", 0.7827, 0.1884, 0.9149], ["N", 0.0115, 0.9612, 0.7609], ["O", 0.359, 0.0203, 0.8371], ["O", 0.4944, 0.5233, 0.6033], ["O", 0.0371, 0.262, 0.6453], ["N", 0.6122, 0.3755, 0.721], ["Nb", 0.139, 0.655, 0.6312], ["O", 0.1433, 0.3126, 0.9644], ["Nb", 0.6339, 0.1817, 0.6281], ["Nb", 0.5648, 0.5137, 0.7302], ["N", 0.8282, 0.1691, 0.9652], ["N", 0.812, 0.1825, 0.6075], ["N", 0.0115, 0.4798, 0.6096], ["O", 0.3583, 0.6579, 0.9664], ["O", 0.6493, 0.5867, 0.9221], ["N", 0.5456, 0.1765, 0.6637], ["O", 0.216, 0.565, 0.6558], ["O", 0.5098, 0.6556, 0.6508], ["O", 0.5087, 0.0166, 0.6053], ["O", 0.4651, 0.4829, 0.6942], ["Nb", 0.9555, 0.3394, 0.937], ["O", 0.0887, 0.0661, 0.656], ["O", 0.1101, 0.3883, 0.9114], ["O", 0.6916, 0.6929, 0.7628], ["Nb", 0.5071, 0.6503, 0.9459], ["O", 0.3507, 0.668, 0.6054], ["Nb", 0.1959, 0.2155, 0.6282], ["Si", 0.9366, 0.3119, 0.6289], ["O", 0.5158, 0.0385, 0.9125], ["O", 0.1721, 0.8242, 0.9641], ["O", 0.4794, 0.8398, 0.8589], ["O", 0.2443, 0.5622, 0.8677], ["N", 0.8453, 0.6905, 0.6053], ["O", 0.1304, 0.2793, 0.6947], ["O", 0.2548, 0.8806, 0.8874], ["Nb", 0.3475, 0.6642, 0.8352], ["O", 0.8031, 0.9854, 0.7951], ["O", 0.6869, 0.3689, 0.9653], ["N", 0.1755, 0.6139, 0.7584], ["N", 0.7113, 0.6943, 0.7093], ["O", 0.8197, 0.3128, 0.652], ["Nb", 0.1237, 0.7564, 0.7567], ["O", 0.0257, 0.6954, 0.6536], ["N", 0.6563, 0.8482, 0.9599], ["O", 0.2542, 0.7523, 0.8232], ["Nb", 0.1902, 0.1572, 0.9432], ["N", 0.1558, 0.8119, 0.6076], ["Si", 0.6413, 0.203, 0.9009], ["Nb", 0.6668, 0.6344, 0.6719], ["O", 0.7802, 0.97, 0.7337], ["O", 0.1252, 0.0468, 0.8138], ["Nb", 0.4797, 0.4286, 0.8989], ["O", 0.5607, 0.9125, 0.7017], ["Nb", 0.972, 0.82, 0.6286], ["Si", 0.2402, 0.5513, 0.9019], ["O", 0.6419, 0.3258, 0.6047], ["O", 0.5167, 0.0176, 0.9671], ["Nb", 0.896, 0.86, 0.7294], ["O", 0.0471, 0.7518, 0.7944], ["N", 0.3096, 0.6012, 0.7092], ["O", 0.5355, 0.7323, 0.8123], ["O", 0.832, 0.6567, 0.9672], ["Nb", 0.7769, 0.524, 0.9372], ["Nb", 0.2063, 0.9207, 0.8099], ["Nb", 0.2305, 0.4659, 0.7702], ["O", 0.9643, 0.7192, 0.7335], ["Nb", 0.1452, 0.8113, 0.924], ["O", 0.2664, 0.8563, 0.725], ["Nb", 0.6417, 0.8144, 0.7808], ["Si", 0.0169, 0.118, 0.6811], ["N", 0.3315, 0.1766, 0.9653], ["O", 0.3017, 0.2786, 0.9102], ["O", 0.317, 0.1735, 0.6045], ["O", 0.4957, 0.4984, 0.9675], ["O", 0.7121, 0.4903, 0.6679], ["O", 0.8264, 0.7957, 0.6562]]}, "definitions": "The barrier for holes is the channel's valence edge less the insulator's, and that for electrons is the insulator's conduction edge less the channel's. By our own rule, the glass's valence edge passes over one filled level for every 20 anions, which in oxides usually puts it 0.2 to 0.7 eV under the highest, and with nitrogen can put it further. Its conduction edge passes over up to as many empty levels that are spread over fewer than ten atoms.", "run_times": ["r²SCAN and HSE06 on the channel's crystal (8 atoms): 8 s on 16 vCPUs (Intel Xeon).", "melt, quench and vibrations of the glass with PET-MAD, 6 runs (108 atoms): 2,073 to 2,268 s each on 4 vCPUs (AMD EPYC).", "r²SCAN relaxation of the glass in the DFT code, 6 runs (108 atoms): 486 to 886 s each on 16 vCPUs (AMD EPYC, Intel Xeon).", "levels of the glass in the DFT code, once with HSE06 and twice with dielectric-dependent PBE0, 6 runs (108 atoms): 306 to 888 s each on 16 vCPUs (AMD EPYC, Intel Xeon).", "melt and quench of the insulator on the channel with PET-MAD, 10 runs (274 atoms): 1,132 to 3,051 s each on 16 vCPUs (AMD EPYC).", "r²SCAN relaxation of the stack in the DFT code, 10 runs (370 atoms): 213 to 653 s each on 16 vCPUs (AMD EPYC, Intel Xeon)."]}